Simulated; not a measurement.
{"formula": "NaNpF4", "space_group": "I4_1/amd", "property": "magnetic ground state among collinear orders", "method": {"name": "r²SCAN+U (U = 1 eV on Np)", "program": "dft", "known_error": "Our tests don't give its error for the magnetic order of a compound of Np or Pu, and it can choose the wrong order, or give one to a crystal that really has none."}, "notes": ["The moments are spins alone, and a site's is that within a sphere whose radius is about 0.4 of its atom's shortest bond.", "The values with spin–orbit coupling rest on a further run, with no atom moved and the spins started along c. All the others leave it out. A small change in an actinide's spin doesn't show that the coupling matters little.", "The moments on neptunium are the spins alone, without the orbital moment, which opposes the spin and is usually as large or larger. The real moments on neptunium, and their order, may be quite different, or they may vanish.", "With spin–orbit coupling a gap in r²SCAN+U is usually too narrow, so it needn't be nearer the real one than the gap without."], "caution": "Some of these results are doubtful; see the notes after them.", "values": {"magnetic_order": "antiferromagnetic", "kind_of_order_is_decided_in_this_method": true, "net_moment_μB_per_formula_unit": 0.0, "site_moments_μB": {"Np": [3.52, -3.52]}, "with_spin_orbit": {"sizes_of_spin_moments_μB": {"Np": 3.4}}, "without_it_on_the_same_k_points": {"sizes_of_spin_moments_μB": {"Np": 3.52}}, "list_of_orders": [{"order": "the ground state's order (spins opposed in all of the Np–Np pairs at 3.98 Å and none at 5.59 Å)", "energy_meV_per_magnetic_atom": -2.9}, {"order": "spins opposed in 3/4 of the Np–Np pairs at 3.98 Å and half at 5.59 Å", "energy_meV_per_magnetic_atom": -2.1}, {"order": "spins opposed in half of the Np–Np pairs at 3.98 Å and none at 5.59 Å", "energy_meV_per_magnetic_atom": -1.4}, {"order": "spins opposed in half of the Np–Np pairs at 3.98 Å and all at 5.59 Å", "energy_meV_per_magnetic_atom": -1.4}, {"order": "parallel spins", "energy_meV_per_magnetic_atom": 0}]}, "structure": {"origin_choice": 2, "cell": {"a": 5.59, "c": 11.322}, "sites": [["Na", "4a", 0, 0.75, 0.125], ["Np", "4b", 0, 0.25, 0.375], ["F", "16f", 0.2585, 0, 0]], "relaxed_in": "r²SCAN+U (U = 1 eV on Np)", "starting_structure": "a calculated one from the Alexandria database"}, "ground_state": {"method": "r²SCAN+U", "program": "dft", "energy_above_hull_meV_per_atom": 29}, "notes_on_the_results": {"notes": ["By their coarse meshes of k-points, the list's energies can be several meV off.", "Another structure of this formula, one built by analogy with a form of NaPuF₄, in space group P1, lies 23 meV per atom below the crystal.", "Spins are opposed in all of the Np–Np pairs at 3.98 Å and in none at 5.59 Å. The spins form alternating (001) layers, 2.8 Å apart.", "This is the lowest state found from seven collinear starts. The list's distances and energies, per Np, are from rougher runs with fewer k-points, on the structure relaxed from parallel spins. With the two compared states relaxed and with the full k-points, this state lies 2.9 meV per Np below parallel spins. The list leaves out further states, from −0.7 up.", "An order of the f orbitals shifts atoms by up to 0.04 Å, which is averaged out in the structure that is given.", "The electrons with a U may settle in several states, and this is the lowest that a search found in this cell. The orbitals with a U have less symmetry than the starting structure, and the atoms were free to follow. A run that starts from free atoms' orbitals, with high parallel spins, ends instead in another insulating state. That lies 15 meV per atom above the lowest state that a search of the orbitals finds, with both on a starting guess that a learned potential had relaxed and DFT hadn't."]}}